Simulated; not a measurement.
{"formula": "NaBS2O8", "space_group": "P2/c", "property": "orbital make-up of the electronic states", "method": {"name": "r²SCAN, with Löwdin's projections of the states", "program": "our DFT code", "known_error": "In our tests on 61 crystals, our DFT code and VASP agreed within 0.05 eV on a centre and 1 point on a share nine times in ten, but another choice of orbitals often changes a share by 10 to 60% of itself, and typically moves a centre by 0.1 eV, or by 0.3 for an early metal's d and 0.7 for a metal's p."}, "notes": ["Our DFT code projects the states on free atoms' orbitals, made orthogonal by Löwdin's method, and our own script averages over energy, so counts and shares are approximate.", "A shell's centre is the mean energy of the middle 80% of its filled states, over all its element's atoms, and its marks are the means around their 10% and 90% points. Its count includes its share of the bonds, so a formally empty shell has one too.", "Energies are from the valence-band top, and states are counted down to −12 eV. A shell may have gaps between its marks, so its centre is a mean and needn't be a level. Weight in a distant band can pull a mark far out, and the centre too.", "The shares of the highest filled and the lowest empty state are means over any states that are degenerate with them. Those within 0.3 eV can differ, since a flatter band nearby can outweigh that state.", "The remaining notes are on the crystal's structure and ground state.", "The gap in r²SCAN is typically 20 to 30% too narrow, by our tests."], "caution": "Some of these results are doubtful; see the notes after them.", "structure": {"cell": {"a": 5.513, "b": 7.535, "c": 7.77, "beta": 108.78}, "sites": [["Na", "2e", 0, 0.066, 0.25], ["B", "2f", 0.5, 0.5457, 0.25], ["S", "4g", 0.3685, 0.2746, 0.0051], ["O", "4g", 0.1628, 0.1535, 0.9927], ["O", "4g", 0.3224, 0.4422, 0.1038], ["O", "4g", 0.3257, 0.3406, 0.8111], ["O", "4g", 0.3747, 0.2121, 0.4131]], "relaxed_in": "r²SCAN", "starting_structure": "a calculated one from the Materials Project"}, "values": {"filled_shells": {"B 2p": {"electrons_per_atom": 1.1, "centre_eV": -7.49, "lower_mark_eV": -10.6, "upper_mark_eV": -3.4}, "S 3p": {"electrons_per_atom": 1.3, "centre_eV": -6.38, "lower_mark_eV": -9.9, "upper_mark_eV": -2.9}, "O 2p": {"electrons_per_atom": 4.8, "centre_eV": -2.94, "lower_mark_eV": -7.7, "upper_mark_eV": -0.5}}, "shares_within_0.3_eV_of_the_valence_band_top_percent": {"O 2p": 98, "the rest": 1}, "shares_within_0.3_eV_of_the_conduction_band_bottom_percent": {"O 2p": 8, "the rest": 92}, "shares_of_the_highest_filled_state_percent": {"O 2p": 99, "the rest": 1}, "shares_of_the_lowest_empty_state_percent": {"O 2p": 6, "the rest": 93}}, "ground_state": {"method": "r²SCAN", "program": "our DFT code", "energy_above_hull_meV_per_atom": 0, "magnetic_order": "none"}, "notes_on_the_results": {"notes": ["What a shell has below the lowest energy that is counted, as in the 2s bands of N, O and F, is left out, so its count can be short. That limit may run through a band here, so the marks and centres of B 2p may depend on it.", "The rest of the states lies in shells that aren't named, such as most elements' outer s, or in no orbital, as between the atoms. At the conduction-band bottom it is so large that the named shells are a poor description. Most metals' empty p shells aren't projected on, so their neighbours' counts and shares take in part of that weight."]}, "run_times": {"this_property": ["Our DFT code, r²SCAN single point with density of states (24 atoms, 80 k-points, 704-point k-mesh for the density of states): 41 s on 16 vCPUs (AMD EPYC)."]}}